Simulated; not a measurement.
{"formula": "PtAu2In2Bi2", "space_group": "C2/m", "property": "relaxed structure and formation energy", "method": {"name": "r²SCAN+rVV10", "program": "dft"}, "notes": ["The values with spin–orbit coupling rest on a further run, with no atom moved. All the others leave it out. In our tests on four compounds of Pb, formation energies lay 0.12 eV per atom below measured enthalpies on average without the coupling, and 0.03 below with it.", "The hull is built from a list of measured and predicted phases of these elements, in the same method. Most of those were relaxed by a learned potential and then loosely by DFT, which in a few left the potential's cell as it was.", "In our tests the cohesive energies of 22 transition metals missed by 0.4 eV per atom on average, and a compound carries its elements' errors in proportion.", "Without spin–orbit coupling, which lowers free atoms of Tl, Pb, Bi and Po, the cohesive energy is too high.", "The states at the Fermi level are averaged over about 0.1 eV.", "The formation energy is relative to fcc Pt, fcc Au, fcc In and rhombohedral Bi.", "Our list of phases has no other structure of this formula, so none was compared."], "values": {"formation_energy_eV_per_atom": -0.231, "energy_above_hull_meV_per_atom": 38, "cohesive_energy_eV_per_atom": 3.68, "band_gap_eV": 0.0, "states_at_fermi_level_per_eV_per_atom": 0.31, "unenhanced_sommerfeld_coefficient_mJ_per_K2_per_mol_of_atoms": 0.73, "density_g_per_cm3": 12.19, "volume_Å3_per_atom": 24.06, "magnetic_order": "none", "formation_energy_with_spin_orbit_eV_per_atom": -0.199, "band_gap_with_spin_orbit_eV": 0.0, "states_at_fermi_level_with_spin_orbit_per_eV_per_atom": 0.35, "dimensions_of_bonding": 3, "is_polar": false, "nearest_neighbours_Å": {"Au–In": 2.75, "Pt–In": 2.75, "Pt–Bi": 2.78}, "neighbours": {"Pt": "4 In at 2.75 Å, 2 Bi at 2.78 Å and 2 Au at 2.85 Å", "Au": "3 In (1 at 2.75 and 2 at 2.85 Å), 1 Pt at 2.85 Å and 3 Bi (2 at 2.86 and 1 at 2.98 Å)", "In": "2 Pt at 2.75 Å, 3 Au (1 at 2.75 and 2 at 2.85 Å), 1 In at 3.43 Å and 2 Bi at 3.62 Å", "Bi": "1 Pt at 2.78 Å, 3 Au (2 at 2.86 and 1 at 2.98 Å), 1 Bi at 3.17 Å and 2 In at 3.62 Å"}, "shortest_distances_of_other_pairs_Å": {"Au–Au": 3.97}, "lowest_mixture_of_other_formulas": [{"formula": "AuIn", "space_group": "Cmcm", "share_of_atoms": 0.571, "formation_energy_eV_per_atom": -0.265, "structure_is_from": "OQMD"}, {"formula": "PtBi2", "space_group": "Pbca", "share_of_atoms": 0.429, "formation_energy_eV_per_atom": -0.274, "structure_is_from": "the Materials Project"}], "energy_above_that_mixture_meV_per_atom": 38}, "structure": {"cell": {"a": 13.316, "b": 4.298, "c": 6.861, "beta": 120.94}, "sites": [["Pt", "2a", 0, 0, 0], ["Au", "4i", 0.2493, 0, 0.2563], ["In", "4i", 0.386, 0, 0.7235], ["Bi", "4i", 0.1109, 0, 0.7496]], "relaxed_in": "r²SCAN+rVV10", "before_relaxation": {"source": "a calculated one from the Alexandria database", "space_group": "P-1", "cell": {"a": 4.384, "b": 6.915, "c": 7.095, "alpha": 118.85, "beta": 107.65, "gamma": 90.61}, "sites": [["Pt", "1a", 0, 0, 0], ["Au", "2i", 0.2442, 0.2549, 0.4958], ["In", "2i", 0.3876, 0.7245, 0.7778], ["Bi", "2i", 0.1179, 0.7494, 0.2244]]}}, "notes_on_the_results": {"notes": ["DFT reaches this structure both by itself and after a learned potential has taken the relaxation's first steps. No distortion of lower symmetry was looked for, except any that an order of spins or orbitals brings, so the crystal may be unstable against one.", "The crystal's relaxation began in space group P-1 with 7 atoms in the primitive cell, and ended within 0.03 Å of the higher symmetry of space group C2/m.", "No lower state came from starting with parallel spins."], "on_the_method": {"known_error": "On compounds with a large volume per atom in our tests, it missed measured formation enthalpies by 0.06 eV per atom and volumes by 1.7% on average. Its competing phases and elements may have used any of our builds. Put on one zero, their energies agreed within 0.13 meV per atom in nine of ten, but about one magnetic run in fifty ended in another state."}}, "run_times": {"relaxation_and_ground_state": ["The learned potential PET-MAD, first guess at the structure, which DFT may not use (7 atoms): 16 s on 4 vCPUs (AMD EPYC).", "r²SCAN+rVV10 single point, 2 runs (7 atoms, spin-polarised): 17 s (72 k-points) and 17 s (64 k-points) on 4 vCPUs (AMD EPYC).", "r²SCAN+rVV10 single point, 3 runs (7 atoms, 200 k-points, light settings): from 7 s to 11 s (spin-polarised) on 16 vCPUs (AMD EPYC), summing to 27 s.", "r²SCAN+rVV10 relaxation, 3 runs (7 atoms): from 10 s (96 k-points, 5 steps) to 46 s (560 k-points, 7 steps) on 16 vCPUs (AMD EPYC), summing to 82 s.", "r²SCAN+rVV10 single point with band energies (7 atoms, 288 k-points, bands at 684 k-points): 28 s on 16 vCPUs (AMD EPYC).", "r²SCAN+rVV10 single point with density of states (7 atoms, 140 k-points, 1,120-point k-mesh for the density of states): 14 s on 16 vCPUs (AMD EPYC).", "r²SCAN+rVV10+SOC single point with density of states (7 atoms, 140 k-points, 1,120-point k-mesh for the density of states): 63 s on 16 vCPUs (AMD EPYC).", "Together these used 60 vCPU-minutes."]}}